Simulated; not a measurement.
{"formula": "MgZrN2", "space_group": "I4_1/amd", "property": "Seebeck coefficient against doping and temperature", "of": {"carriers": "electrons"}, "method": {"name": "Boltzmann equation at a constant relaxation time, on HSE06's bands with spin–orbit coupling, as our own script fitted them to its levels and r²SCAN's", "program": "The DFT code and BoltzTraP2 26.3.1", "known_error": "In our tests on 16 doped crystals with gaps under 1 eV in r²SCAN, it missed 66 measured coefficients by 20 μV/K in the median, and nine in ten by under 70."}, "notes": ["BoltzTraP2 interpolated the bands from 132 k-points that symmetry leaves distinct, and misses further points near the edges by about 1 meV.", "Each mass is that of one parabolic band with as many electrons and the same conductivity or Seebeck coefficient.", "The values without an axis are for grains of all orientations side by side.", "While one sign of carrier conducts, the coefficient depends on how the relaxation time changes with energy, and not on its length. The second set of values has scattering in proportion to the density of states, which in doped crystals missed measurements by more, nearly always falling short, and sometimes had the wrong sign.", "The highest power factor is sought among the dopings of 10¹⁷ to 10²¹ per cm³ that give the coefficient the carriers' own sign, and leave the Fermi level within 0.5 eV of the gap.", "Doping only moves the Fermi level in the static crystal's bands, which is crude at 10²¹ per cm³. Phonon drag and polarons are left out, and whether the crystal can be so doped or so heated isn't calculated."], "caution": "Some of these results are doubtful; see the notes after them.", "structure": {"origin_choice": 2, "cell": {"a": 4.457, "c": 9.209}, "sites": [["Mg", "4a", 0, 0.75, 0.125], ["Zr", "4b", 0, 0.25, 0.375], ["N", "8e", 0, 0.25, 0.1347]], "relaxed_in": "r²SCAN", "starting_structure": "a calculated one from the Materials Project"}, "values": {"net_doping_per_cm3": [1e+18, 1e+19, 1e+20, 1e+21], "seebeck_coefficient_microvolt_per_K": {"300 K": [-369, -182, -53, null], "600 K": [-459, -264, -100, null], "900 K": [-512, -316, -139, null]}, "seebeck_coefficient_with_scattering_by_density_of_states_microvolt_per_K": {"300 K": [-320, -141, -33, null], "600 K": [-410, -218, -66, null], "900 K": [-462, -267, -96, null]}, "seebeck_coefficient_by_axis_microvolt_per_K": {"a": {"300 K": [-369, -181, -53, null], "600 K": [-458, -264, -100, null], "900 K": [-512, -316, -139, null]}, "c": {"300 K": [-370, -183, -55, null], "600 K": [-462, -267, -103, null], "900 K": [-518, -322, -147, null]}}, "conductivity_over_relaxation_time_1e18_per_ohm_m_s": {"300 K": [0.099, 0.98, 9.2, null], "600 K": [0.096, 0.95, 9.0, null], "900 K": [0.092, 0.92, 8.8, null]}, "conductivity_over_relaxation_time_by_axis_1e18_per_ohm_m_s": {"a": {"300 K": [0.14, 1.4, 13, null], "600 K": [0.13, 1.3, 13, null], "900 K": [0.13, 1.3, 12, null]}, "c": {"300 K": [0.02, 0.2, 2.0, null], "600 K": [0.02, 0.2, 1.9, null], "900 K": [0.02, 0.2, 1.9, null]}}, "undoped_seebeck_coefficient_microvolt_per_K": {"900 K": -380}, "undoped_seebeck_coefficient_with_scattering_by_density_of_states_microvolt_per_K": {"900 K": -842}, "undoped_seebeck_coefficient_by_axis_microvolt_per_K": {"a": {"900 K": -490}, "c": {"900 K": 339}}, "undoped_conductivity_over_relaxation_time_1e18_per_ohm_m_s": {"900 K": 0.0004}, "undoped_conductivity_over_relaxation_time_by_axis_1e18_per_ohm_m_s": {"a": {"900 K": 0.00052}, "c": {"900 K": 0.00016}}, "undoped_carriers_of_each_sign_per_cm3": {"900 K": 3100000000000000.0}, "fermi_level_above_the_conduction_band_bottom_eV": {"300 K": [-0.04, 0.03, 0.2, null], "600 K": [-0.15, -0.02, 0.19, null], "900 K": [-0.27, -0.08, 0.16, null]}, "conductivity_mass_in_electron_masses": {"300 K": [0.29, 0.29, 0.31, null], "600 K": [0.29, 0.3, 0.31, null], "900 K": [0.3, 0.31, 0.32, null]}, "seebeck_mass_in_electron_masses": {"300 K": [0.38, 0.38, 0.39, null], "600 K": [0.38, 0.38, 0.39, null], "900 K": [0.39, 0.39, 0.39, null]}, "highest_power_factor_over_relaxation_time_1e10_W_per_m_K2_s": {"300 K": 3.4, "600 K": 9.4, "900 K": 17}, "doping_at_that_power_factor_per_cm3": {"300 K": 2e+19, "600 K": 6e+19, "900 K": 1e+20}, "seebeck_coefficient_at_that_power_factor_microvolt_per_K": {"300 K": -131, "600 K": -135, "900 K": -132}, "gap_of_these_bands_eV": 1.57}, "ground_state": {"method": "r²SCAN", "program": "dft", "energy_above_hull_meV_per_atom": 0, "magnetic_order": "none"}, "notes_on_the_results": {"notes": ["The bands are r²SCAN's, corrected by a fit to HSE06's own levels at 53 k-points. Near the edges the fit misses a point that is left out of it by about 4 meV, on average.", "The bands have a gap of 1.57 eV, against a gap of 0.98 eV in r²SCAN with spin–orbit coupling.", "Within 0.3 eV of their bottom, the conduction bands have minima at Γ (one valley).", "The undoped values hang on the gap, and the coefficient above all on the assumption that electrons and holes have the same relaxation time. At 900 K they hold only for a perfect crystal, since a real one's defects can outnumber so few carriers. At 900 K the coefficient can be tens of μV/K off, since the sums count no state over 18 kT from the Fermi level. At 300 and 600 K the gap is too wide for the sums to give them.", "A null Seebeck coefficient at one doping is where the Fermi level would lie over 0.5 eV beyond the gap, which wasn't calculated.", "The remaining notes are on the crystal's structure and ground state.", "At its size, the gap in r²SCAN is typically 20 to 40% too narrow, by our tests, and can be under half the real one."]}, "run_times": {"this_property": ["r²SCAN+SOC single point with band energies, 3 runs (8 atoms, 5×5×5 k-mesh): from 6 s (bands at 51 k-points) to 8 s (bands at 48 k-points) on 16 vCPUs (AMD EPYC), summing to 21 s.", "r²SCAN+SOC single point with band energies (8 atoms, 5×5×5 k-mesh, bands at 12 k-points): 12 s on 4 vCPUs (AMD EPYC).", "Gaussian-process model of a hybrid's correction to the bands, 3 runs: 1 s each on 4 vCPUs, summing to 3 s.", "HSE06+SOC single point with band energies, 2 runs (8 atoms, 75 k-points, light settings): 36 s (bands at 18 k-points) and 54 s (bands at 23 k-points) on 16 vCPUs (AMD EPYC).", "BoltzTraP2, band interpolation and Boltzmann transport (8 atoms, 9 bands, 132 irreducible k-points): 5 s on 4 vCPUs (Intel Xeon).", "BoltzTraP2, band interpolation and search for valleys (8 atoms, 9 bands, 132 irreducible k-points): 3 s on 4 vCPUs (Intel Xeon).", "Together these used 31 vCPU-minutes."]}}